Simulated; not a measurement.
{"formula": "RbTl2MgF5", "space_group": "Immm", "property": "Bader charges", "method": {"name": "r²SCAN, with Bader's analysis of the density", "program": "our DFT code", "known_error": "In our tests on over 100 crystals, our DFT code's and VASP's mean charges of an element differed by 0.01 e in the median, and by about 0.3 e at most, in perchlorates, where our DFT code's match a calculation with all the electrons."}, "notes": ["A Bader charge is not an oxidation state: in a salt it's usually smaller, and in an alloy it also counts how the atoms share the space.", "Our own script averages the atoms' charges, and gives any maximum of the density on a bond between two like atoms of a non-metal or metalloid to those atoms.", "The values leave out spin–orbit coupling.", "The remaining notes are on the crystal's structure and ground state.", "Without spin–orbit coupling, the gap in r²SCAN of a halide of Tl or Pb is typically about 10% too narrow.", "With spin–orbit coupling a gap in r²SCAN is usually too narrow, so it needn't be nearer the real one than the gap without."], "values": {"mean_charges_e": {"Rb": 0.9, "Tl": 0.83, "Mg": 1.79, "F": -0.87}, "mean_basin_volumes_Å3": {"Rb": 25.5, "Tl": 28.9, "Mg": 4.4, "F": 14.7}}, "structure": {"cell": {"a": 3.924, "b": 6.227, "c": 13.187}, "sites": [["Rb", "2a", 0, 0, 0], ["Tl", "4j", 0.5, 0, 0.291], ["Mg", "2c", 0.5, 0.5, 0], ["F", "2d", 0.5, 0, 0.5], ["F", "8l", 0, 0.2227, 0.3911]], "relaxed_in": "r²SCAN", "starting_structure": "a calculated one from the Alexandria database"}, "ground_state": {"method": "r²SCAN", "program": "our DFT code", "energy_above_hull_meV_per_atom": 29, "magnetic_order": "none"}, "run_times": {"this_property": ["Our DFT code, r²SCAN single point with Bader charges (9 atoms, 240 k-points): 12 s on 4 vCPUs (Intel Xeon)."]}}